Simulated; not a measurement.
{"formula": "TiS3", "space_group": "P2_1/m", "property": "the electronic and static permittivities, Born charges and optical vibrations at Γ", "method": {"name": "the dielectric response, starting from the crystal as relaxed in r²SCAN+rVV10", "program": "our DFT code", "run_in": "r²SCAN+rVV10", "as_run": ["Our DFT code calculated the response to a field by perturbation theory in r²SCAN, and the vibrations at Γ from displacements in r²SCAN+rVV10, for the relaxed crystal."], "by_quantity": ["birefringence: r²SCAN, of the electrons alone, at long wavelengths; in size", "electronic permittivity: r²SCAN", "refractive index: r²SCAN, of the electrons alone, at long wavelengths"], "in_general": "Perturbation theory gives the electronic permittivity and, except in most magnets, the Born charges. Where it can't take the ground state's functional, another stands in. Harmonic vibrations give the ions' part. Against measurements, r²SCAN's electronic permittivity was typically 5% off (HSE06's 2%), at worst 31% high or 66% low, and the top frequency 3%. Across 120 crystals, r²SCAN's static permittivity was typically 4% off below 20, and 21% above. Our DFT code gives the electrons' response and force constants. A repeat uses VASP. Our own scripts take slopes where runs give only forces or Berry phases, impose symmetry and sum rules, find the modes, and apply Gonze and Lee's formulas.", "caveats": ["In our tests r²SCAN's ε∞ was 7% above measurement in GaAs, but 29% in Cu₂O, whose band edge has d states."]}, "notes": ["Our DFT code calculated the response to a field by perturbation theory in r²SCAN, and the vibrations at Γ from displacements in r²SCAN+rVV10, for the relaxed crystal."], "caution": "Some of these results are doubtful; see the notes after them.", "structure": {"cell": {"a": 4.996, "b": 3.403, "c": 8.818, "beta": 97.44}, "sites": [["Ti", "2e", 0.2155, 0.25, 0.3476], ["S", "2e", 0.0293, 0.25, 0.822], ["S", "2e", 0.6227, 0.25, 0.8254], ["S", "2e", 0.7381, 0.25, 0.4498]], "relaxed_in": "r²SCAN+rVV10", "starting_structure": "a measured one from the Crystallography Open Database"}, "values": {"electronic_permittivity": "9.71 (in r²SCAN)", "static_permittivity": 13.5, "refractive_index": "3.116 (in r²SCAN)", "birefringence": "1.05 (in r²SCAN)", "lowest_optical_vibration_at_Γ_in_cm⁻¹": 85, "highest_vibration_at_Γ_without_the_longitudinal_shift_in_cm⁻¹": 569, "highest_vibration_at_Γ_with_the_longitudinal_shift_in_cm⁻¹": 569}, "notes_on_the_results": {"notes": ["Electronic permittivity ε∞, with the ions held: 12.89 along b, and from 6.45 to 9.79 in the plane of a and c, with a mean of 9.71. Well below the gap and above the vibrations, the mean gives a refractive index of 3.116, and the birefringence is 1.050. Light that passes straight through the layers has indices of 3.129 and 3.590, which differ by 0.461. In r²SCAN, whose gaps are usually too narrow, the least direct gap is only 0.51 eV, so the index and the figures that follow from it may be too large. In our tests r²SCAN's ε∞ was 7% above measurement in GaAs, but 29% in Cu₂O, whose band edge has d states.", "Born charges in e, as means over directions: Ti +3.13 (principal values +1.50, +2.18 and +5.71), S1 −0.72 (principal values −1.51, −0.77 and +0.13), S2 −0.67 (principal values −1.57, −0.68 and +0.23), S3 −1.74 (principal values −2.64, −1.77 and −0.82).", "Static permittivity, with the ions free and the cell held: 22.2 along b, and from 6.80 to 11.5 in the plane of a and c, with a mean of 13.5. For a field straight across the layers it is 6.80. Of the 3.79 that the ions add to the mean, 3.04 comes from the vibration at 275 cm⁻¹ (kinetic energy 66% Ti and 34% S). The lowest vibration that adds 0.1 or more is at 207 cm⁻¹ (99% S), and adds 0.28. The polar vibrations' mean frequency, weighted by what each adds and taken over inverse squares, is 273 cm⁻¹. That leaves out those under 207 cm⁻¹, which together add only 0.04.", "Optical vibrations at Γ, without the longitudinal shift, run from 85 to 569 cm⁻¹, and number 21. The lowest one's kinetic energy is 100% S, and the highest one's 98% S. With the field that a long polar wave brings, the highest frequency in any direction is 569 cm⁻¹."], "on_the_method": {"caveats": ["In r²SCAN, whose gaps are usually too narrow, the least direct gap is only 0.51 eV, so the index and the figures that follow from it may be too large."]}}, "run_times": {"this_calculation": ["Our DFT code, r²SCAN+rVV10 finite-difference Γ-point phonons with their ground state (8 atoms, 288 k-points): 68 s on 16 vCPUs (Intel Xeon).", "Our DFT code, r²SCAN DFPT permittivity and Born charges with their ground state (8 atoms, 288 k-points, 990-point k-mesh for the density and further k-points of its own for the field's response): 2.0 min on 16 vCPUs (Intel Xeon).", "Together these used 50 vCPU-minutes."]}}